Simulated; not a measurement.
{"formula": "NiWO4", "space_group": "P2/c", "property": "the optical frequencies, with the atoms that move in each", "method": {"name": "lattice dynamics at Γ, starting from the crystal as relaxed in r²SCAN0", "program": "our DFT code", "run_in": "r²SCAN0", "as_run": ["Our DFT code calculated the vibrations at Γ from displacements in r²SCAN0, for the relaxed crystal, in its magnetic order. The force constants come from a coarser k-mesh than usual, on which soft polar vibrations come out too soft."], "in_general": "The harmonic frequencies at the zone centre of the primitive cell are calculated in the ground state's own method and magnetic order, for a metal or an insulator. They leave out the longitudinal shift, anharmonicity and the rest of the zone, so they can't show that a crystal is stable. Against 15 or more crystals' measurements, r²SCAN's and HSE06's highest frequency was typically 2 or 3% off, more if soft. Our DFT code gives the force constants, or VASP the forces on displaced atoms, from which our own scripts take them. The scripts impose the crystal's symmetry and the acoustic sum rule, and find the modes."}, "notes": ["Our DFT code calculated the vibrations at Γ from displacements in r²SCAN0, for the relaxed crystal, in its magnetic order. The force constants come from a coarser k-mesh than usual, on which soft polar vibrations come out too soft."], "values": {"lowest_optical_vibration_at_Γ_in_cm⁻¹": 100, "highest_vibration_at_Γ_without_the_longitudinal_shift_in_cm⁻¹": 943}, "structure": {"cell": {"a": 4.592, "b": 5.643, "c": 4.878, "beta": 89.91}, "sites": [["Ni", "2e", 0, 0.1599, 0.25], ["W", "2f", 0.5, 0.6809, 0.25], ["O", "4g", 0.2431, 0.1232, 0.5977], ["O", "4g", 0.2817, 0.3923, 0.0671]], "relaxed_in": "r²SCAN0", "starting_structure": "a measured one from the Crystallography Open Database"}, "notes_on_the_results": {"notes": ["Optical vibrations at Γ in cm⁻¹, each with the element that has the largest share of its kinetic energy: 100 (87% W), 157 (65% W), 182 (50% Ni), 190 (48% Ni), 208 (66% Ni), 222 (70% O), 226 (58% Ni), 229 (78% Ni), 233 (70% Ni), 270 (68% O), 287 (88% O), 302 (41% Ni), 316 (68% O), 322 (97% O), 339 (93% O), 348 (90% O), 365 (94% O), 382 (98% O), 397 (91% O), 441 (98% O), 463 (99% O), 474 (97% O), 530 (99% O), 531 (96% O), 572 (89% O), 573 (99% O), 690 (97% O), 694 (96% O), 728 (97% O), 772 (90% O), 800 (92% O), 907 (99% O), 943 (97% O). In a polar crystal these are the transverse frequencies.", "Each element's frequency in cm⁻¹, if one of its atoms moved in every primitive cell, all in step, with the other atoms held, as a root mean square over sites and directions: Ni 226, W 259 and O 542. The root mean square of all the frequencies at Γ, with the three acoustic ones as zero, is 465 cm⁻¹."]}, "run_times": {"this_calculation": ["Our DFT code, r²SCAN0 finite-difference Γ-point phonons with their ground state (24 atoms, 18 k-points, spin-polarised): 46 min on 32 vCPUs (AMD EPYC)."]}}